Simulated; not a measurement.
{"formula": "Rb8Ru3O8", "space_group": "C2/m", "property": "plasma frequency and Fermi velocity", "method": {"name": "r²SCAN+rVV10", "program": "The DFT code and BoltzTraP2 26.3.1", "known_error": "In our tests on 28 metals, its plasma frequencies missed the measured ones by 13% in the median and were mostly too high, most of all in the magnets Fe and FeSn, at 1.7 and 2.6 times the measured."}, "notes": ["BoltzTraP2 interpolated the bands from 384 irreducible k-points. The sums over the Fermi surface are at 300 K, without spin–orbit coupling. The plasma frequency is Drude's, unscreened. All electrons are taken to have one mean free path λ, which isn't calculated. Correlations that make electrons heavier are left out.", "These are the figures of the magnetic order that is given, and can change much with that order.", "The remaining notes are on the crystal's structure and ground state.", "Without a U, r²SCAN+rVV10 can turn an insulating oxide or halide with moments into a metal.", "r²SCAN+rVV10 can give a metal moments that are too large, or that the real one lacks, and can choose the wrong order."], "caution": "Some of these results are doubtful; see the notes after them.", "values": {"plasma_frequency_eV": 0.34, "rms_fermi_velocity_1e5_m_per_s": 0.41, "resistivity_times_mean_free_path_1e-16_ohm_m2": 188, "lowest_plasma_frequency_eV": 0.17, "highest_plasma_frequency_eV": 0.52, "resistivity_times_mean_free_path_along_best_axis_1e-16_ohm_m2": 83.8, "resistivity_times_mean_free_path_along_worst_axis_1e-16_ohm_m2": 609, "spin_polarisation_of_current_percent": -100}, "structure": {"cell": {"a": 20.256, "b": 5.697, "c": 8.126, "beta": 107.73}, "sites": [["Rb", "4i", 0.1094, 0, 0.4554], ["Rb", "4i", 0.1674, 0, 0.9504], ["Rb", "4i", 0.3086, 0, 0.7255], ["Rb", "4i", 0.4784, 0, 0.2548], ["Ru", "2a", 0, 0, 0], ["Ru", "4i", 0.3111, 0, 0.2981], ["O", "4i", 0.0208, 0, 0.8041], ["O", "4i", 0.2284, 0, 0.3353], ["O", "4i", 0.3271, 0, 0.091], ["O", "4i", 0.3913, 0, 0.4845]], "relaxed_in": "r²SCAN+rVV10", "starting_structure": "a calculated one from the Alexandria database"}, "ground_state": {"method": "r²SCAN+rVV10", "program": "dft", "energy_above_hull_meV_per_atom": 78, "magnetic_order": "ferromagnetic", "kind_of_order_is_decided_in_this_method": false}, "notes_on_the_results": {"notes": ["The plasma frequency is 0.52 eV along b, 0.21 at 12° from [10−1] and 0.17 at 31° from the normal to the ab plane, with a root mean square of 0.34.", "The resistivity times λ is 83.8 × 10⁻¹⁶ Ω m² along b, 419 at 17° from [10−1] and 609 at 31° from [101], with a harmonic mean of 188.", "The mean plasma frequency is 0.00 eV for the majority spin and 0.34 eV for the minority spin, which add in squares. In these sums the two spins have 0.00 and 0.61 states per eV and atom. With one relaxation time, the current's spin polarisation is 100%, in favour of the minority spin.", "A plasma frequency under 0.2 eV may be mostly the k-mesh's noise.", "The remaining notes are on the crystal's structure and ground state.", "The magnetic order is undecided, since the lowest states are too close to rank with confidence.", "The ground state leaves out spin–orbit coupling, which is strong on Ru, and can change or remove the moments, and with them the order and any gap."]}, "run_times": {"this_property": ["r²SCAN+rVV10 single point with band energies, 5 runs (19 atoms, 200 k-points, spin-polarised): from 73 s (bands at 58 k-points) to 2.6 min (bands at 146 k-points) on 16 vCPUs (Intel Xeon), summing to 9.0 min.", "BoltzTraP2, band interpolation and Boltzmann transport, 3 runs (19 atoms, 5 bands): from 2 s (58 irreducible k-points) to 2 s (384 irreducible k-points) on 4 vCPUs (AMD EPYC), summing to 6 s.", "Together these used 2.4 vCPU-hours."]}}